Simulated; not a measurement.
{"formula": "Ta2V0.75Mg0.25O6", "space_group": "P4_2/mnm", "property": "random alloy", "of": {"alloy": "Ta2V1-xMgxO6", "x": 0.25}, "method": {"name": "r²SCAN+U (U = 1 eV on V) on a special quasirandom cell of 108 atoms, at 0 K and without the entropy of mixing; the gap is HSE06's without spin–orbit coupling, from that cell's highest filled level to its lowest empty one", "program": "The DFT code, and icet 4.0 for the arrangement", "known_error": "In our tests on seven magnetic oxides of Ti or V, HSE06's gap was 0.9 to 2.2 eV wider than the measured one."}, "notes": ["The gap is that of one small arrangement, whose outermost levels may lie on a few atoms, so it can differ in a larger cell.", "In our tests two codes' mixing energies differed by up to 1.3 meV per atom, which here would be 0.06 eV in the interaction parameter.", "r²SCAN+U can choose the wrong magnetic order for an end member, or give one to a crystal that really has none.", "The cell holds only 3 Mg atoms, so it is a rough stand-in for a random alloy.", "The distances are means over each shared site's 6 nearest atoms.", "The formation energy is relative to bcc Ta, V's fitted energy, hcp Mg and O₂'s fitted energy.", "Our list of phases has no other structure of this formula, so none was compared."], "structure": {"cell": {"a": 4.765, "c": 9.157}, "sites": [["Ta", "4e", 0, 0, 0.331], [{"V": 0.75, "Mg": 0.25}, "2a", 0, 0, 0], ["O", "4f", 0.3123, 0.3123, 0], ["O", "8j", 0.2958, 0.2958, 0.3236]], "relaxed_in": "r²SCAN+U", "starting_structure": "one between the relaxed Ta2VO6 and MgTa2O6, both begun in the structure of Ta2VO6, which is a measured one from the Crystallography Open Database"}, "values": {"band_gap_eV": 1.58, "mixing_energy_meV_per_atom": 0.2, "interaction_parameter_eV_per_shared_site": 0.008, "formation_energy_eV_per_atom": -3.082, "net_spin_moment_μB_per_atom": null, "mean_sizes_of_spin_moments_in_atomic_spheres_μB": {"V": 2.14}, "density_g_per_cm3": 8.02, "volume_Å3_per_atom": 11.55, "volume_above_vegards_law_percent": 0.0, "mean_nearest_neighbour_distances_Å": {"V–O": 2.12, "Mg–O": 2.1}}, "ground_state": {"method": "r²SCAN+U", "program": "dft", "energy_above_hull_meV_per_atom": 0}, "notes_on_the_results": {"notes": ["The cell's spins were started in the antiferromagnetic order that was found for Ta2VO6. No other start was tried, so a lower state may exist, and a real alloy's spins may be disordered. The mixing energy is taken from each end member's own lowest state, which for MgTa2O6 has no moments.", "The cell's net moment of 0.03 μB per atom doesn't count as a value, since it depends on how this one arrangement shares the atoms between the two directions of spin.", "The structure is the supercell's average, in Ta2VO6's symmetry, and the atoms lie up to 0.07 Å from its sites. A learned potential took the relaxation's first steps, and DFT finished it.", "The MgTa₂O₆ on the hull lies 6 meV per atom below a measured form, which is in space group P4_2/mnm (COD 2002433)."]}, "run_times": {"this_property": ["r²SCAN+U single point, 7 runs (18 atoms): from 8 s (100 k-points, light settings) to 17 s (192 k-points, spin-polarised) on 4 vCPUs (AMD EPYC), summing to 82 s.", "r²SCAN+U single point, 7 runs (spin-polarised): from 8 s (18 atoms, 256 k-points) to 7.1 min (108 atoms, 45 k-points) on 16 vCPUs (AMD EPYC), summing to 8.6 min.", "r²SCAN+U relaxation, 2 runs (spin-polarised): 11 s (18 atoms, 100 k-points, 6 steps) and 5.4 min (108 atoms, 18 k-points, 5 steps) on 16 vCPUs (AMD EPYC).", "r²SCAN+U single point with band energies, 5 runs (spin-polarised): from 20 s (36 atoms, 32 k-points, bands at 14 k-points) to 18 min (108 atoms, 45 k-points, bands at 87 k-points) on 16 vCPUs (AMD EPYC), summing to 31 min.", "r²SCAN+U+SOC single point with band energies (36 atoms, 32 k-points, bands at 14 k-points): 4.9 min on 16 vCPUs (AMD EPYC).", "The learned potential PET-MAD, first guess at the structure, which DFT may not use (18 atoms): 14 s on 4 vCPUs (Intel Xeon).", "r²SCAN single point, 2 runs (18 atoms): 11 s (75 k-points, spin-polarised) and 11 s (192 k-points) on 4 vCPUs (AMD EPYC).", "r²SCAN relaxation (18 atoms, 75 k-points, 6 steps): 9 s on 4 vCPUs (AMD EPYC).", "r²SCAN single point with band energies (18 atoms, 192 k-points, bands at 59 k-points): 8 s on 16 vCPUs (AMD EPYC).", "r²SCAN single point with band energies, 2 runs (18 atoms, 192 k-points): 11 s (bands at 10 k-points) and 12 s (bands at 7 k-points) on 4 vCPUs (AMD EPYC).", "The learned potential PET-OMat, relaxations of the shaken end members, with the choice of their supercell (108 atoms): 38 s on 4 vCPUs (Intel Xeon).", "icet and the learned potential PET-OMat, search for a special quasirandom structure, and its relaxation to start DFT from (108 atoms): 32 s on 4 vCPUs (Intel Xeon).", "HSE06 single point with band energies (108 atoms, 8 k-points, bands at 3 k-points, spin-polarised): 15 min on 32 vCPUs (AMD EPYC).", "Together these used 21 vCPU-hours.", "Of these, the runs added for a random alloy's supercell (methods run: r²SCAN+U, a learned potential, r²SCAN, HSE06) used 20 vCPU-hours.", "A calculation may also rest on runs that weren't added for it.", "Its runs, timed or not, include those on its pure end members."]}}